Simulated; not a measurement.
{"material": "amorphous SiO₂/largely crystalline HfO₂ with an oxide layer of 75% Na and 25% Sn", "family": "dipole layers between amorphous silica and largely crystalline hafnia", "design": {"dopant": "Sn", "codopant": "Na", "share": 75}, "added_cations_1e14_per_cm2": {"Na": 5.44, "Sn": 1.81}, "method": "Learned potentials made this structure. NEP89 quenched the two films, and PET-MAD relaxed them, and then, with every mass set to 25 u, melted the middle of the stack at 5000 K, held it at 3200 K for 4.5 ps, cooled it to 1400 K in 9 ps and then to 100 K, and relaxed it. r²SCAN at 500 eV (PAW, Γ point, dipole correction) then relaxed it for up to 12 steps, towards 0.12 eV/Å. Atoms tagged 0 stayed where the potentials put them, and those tagged 2 moved as one body. The undoped stacks' and crystalline oxides' values were calculated beforehand in the DFT code, with the same PAW files. A threshold shift is the vacuum step of a blank, which is the same stack with a layer of HfO₂, less this stack's.", "check_against_measurements": "This method missed its check: for six elements, differences between mean shifts were 0.32 V off, where 0.25 was allowed and predicting no change gives 0.44. That supports a large change's direction, and not its size. The other quantities are unchecked. No measured shift was compared for Na. No measured shift was compared for Sn.", "limits": "There is no silicon channel, gate metal or fixed charge, and the layer was put at the interface by hand. The potentials have no explicit long-range electrostatics. PET-MAD's energies favour large dipoles more than r²SCAN's do, so it probably exaggerates differences between layers. The slab's free faces can set its gap. The melt's height is fixed by an assumed volume for each oxide, which the added thickness mostly repeats.", "note": "This is one small glass. Its step scatters from glass to glass by 0.6 to 1.2 V, depending on the layer, so only the mean of many is a prediction. A state's shares are as the DFT code divides it among the atoms, and another division would give other shares.", "zero_of_the_shifts": "The blank only adds HfO₂ to HfO₂, which should shift nothing, yet its vacuum step lies 0.26 ± 0.05 V from that of the stack with no layer, for an unknown cause. So the zero of these shifts is unsure by about that much, and those from the blank were mostly more negative than the measured ones.", "threshold_shift_of_all_cells_V": {"mean": -1.238, "standard_error": 0.077, "cells": 121, "mean_from_the_stack_with_no_layer": -0.966}, "r2SCAN": {"vacuum_step_hafnia_less_silica_eV": -0.593, "slab_gap_eV": 3.815, "highest_filled_state_shares": {"Si": 0.05, "O": 0.94, "Hf": 0.0, "Sn": 0.0, "Na": 0.01}, "lowest_empty_state_shares": {"Si": 0.03, "O": 0.57, "Hf": 0.19, "Sn": 0.16, "Na": 0.04}, "threshold_shift_V": -1.186, "largest_force_left_eV_per_angstrom": 0.107, "dopants": {"Na": {"effective_coordination_number": 4.67, "oxygen_bond_angstrom": 2.383, "share_of_its_oxygens_on_Si": 0.52, "share_of_its_oxygens_on_Hf": 0.67}, "Sn": {"effective_coordination_number": 4.9, "oxygen_bond_angstrom": 2.008, "share_of_its_oxygens_on_Si": 0.5, "share_of_its_oxygens_on_Hf": 0.5}}, "Si_O_Si_bridges": 42, "oxygens_on_one_Si": 12, "O_O_bonds": 0}, "structure_from_the_learned_potentials": {"cell_angstrom": [10.5, 10.5, 29.0], "elements": "Si O O Si O O O O O O O O O O Si O O O O Si O Si O Si O O O Si O O Si O Si Si O O O O O Si O O Si Si Si Si Si O O O O O O Si Si O O O Si Si Si Si O O O O O O Si Si O O O O O Hf O O Hf Hf O O O Hf Hf O Hf O Hf O O Hf O O O O O O O O O O Hf Hf O Hf O Hf Hf Hf O O Hf O O O O O O O O Hf O O O O O O Hf O O Hf O Hf Hf O Hf O Hf Hf Hf O O O Sn Na O Na O Sn Na O O O O Na Na Na O", "tags": "011000001100101101111111010100100110011011101011111001101100001100000110122221121212221222111222221221211121111121112211121121211222111122212122111111111111111", "positions_angstrom": [[5.218, 5.362, 8.264], [1.36, 6.013, 11.752], [8.188, 3.857, 9.602], [4.324, 3.213, 6.375], [1.137, 1.319, 6.191], [6.629, 0.207, 6.393], [0.399, 10.289, 8.345], [4.559, 6.758, 7.705], [2.696, 4.714, 9.884], [2.655, 0.683, 12.998], [2.836, 3.386, 5.733], [2.194, 7.564, 6.921], [0.938, 8.07, 10.06], [7.838, 1.337, 8.511], [1.734, 3.403, 9.584], [9.553, 6.1, 10.374], [4.456, 1.588, 6.504], [9.176, 9.215, 10.272], [6.331, 6.731, 12.146], [9.289, 1.511, 12.328], [5.564, 5.649, 9.819], [4.599, 9.61, 9.666], [4.12, 10.453, 10.92], [6.41, 2.464, 12.374], [0.028, 6.51, 5.773], [9.711, 10.455, 12.594], [10.154, 7.907, 7.926], [0.283, 6.962, 11.047], [5.563, 3.87, 5.499], [4.366, 4.037, 7.798], [2.811, 5.34, 11.379], [4.326, 9.26, 6.552], [7.028, 4.199, 6.201], [9.474, 4.803, 9.358], [10.147, 7.831, 12.269], [3.38, 8.829, 8.917], [7.637, 2.713, 6.409], [5.537, 8.35, 10.198], [5.092, 1.601, 12.778], [1.472, 2.885, 6.47], [3.84, 6.61, 11.47], [7.818, 8.686, 12.758], [7.063, 7.385, 13.46], [0.607, 7.782, 6.603], [1.976, 5.517, 16.388], [0.201, 0.11, 6.724], [9.148, 9.087, 11.934], [6.3, 3.919, 12.938], [10.412, 2.531, 12.934], [7.831, 1.787, 12.969], [4.703, 9.566, 13.339], [1.792, 2.91, 8.061], [9.182, 0.542, 6.412], [5.359, 6.873, 10.874], [7.911, 2.256, 9.843], [9.522, 5.233, 7.822], [6.572, 2.214, 10.737], [2.006, 2.263, 10.671], [10.381, 8.952, 9.158], [7.81, 1.194, 6.909], [5.103, 0.162, 6.945], [3.623, 8.076, 7.492], [0.233, 3.94, 9.815], [9.159, 1.691, 10.72], [5.194, 0.178, 8.553], [0.514, 9.245, 5.888], [6.644, 5.122, 7.496], [0.252, 3.848, 5.996], [9.777, 5.136, 6.235], [4.149, 0.303, 12.501], [3.086, 4.214, 12.482], [8.309, 4.967, 5.513], [0.169, 4.431, 19.829], [5.445, 8.478, 21.676], [5.446, 5.759, 21.492], [1.948, 7.013, 23.074], [1.948, 5.76, 21.492], [5.654, 1.423, 18.463], [7.572, 5.057, 15.866], [5.443, 1.758, 23.065], [7.335, 9.908, 19.845], [3.693, 0.465, 23.43], [4.2, 7.009, 19.079], [7.194, 9.596, 21.962], [0.196, 4.351, 21.979], [1.942, 3.233, 21.683], [4.307, 7.259, 17.1], [7.192, 2.905, 23.499], [8.942, 1.758, 23.068], [8.945, 3.236, 21.687], [1.492, 4.109, 17.223], [1.81, 3.337, 19.097], [3.654, 8.526, 15.685], [7.194, 8.16, 23.496], [1.938, 0.509, 21.478], [8.949, 5.764, 21.498], [8.942, 0.511, 21.479], [1.947, 8.48, 21.675], [10.152, 7.171, 18.971], [0.193, 2.905, 23.501], [5.443, 0.507, 21.478], [8.95, 3.908, 15.031], [3.695, 4.348, 21.972], [1.894, 0.238, 19.294], [10.114, 8.752, 15.672], [5.305, 5.391, 19.308], [3.697, 8.162, 23.494], [9.121, 0.024, 16.109], [6.4, 1.708, 16.68], [9.122, 5.551, 19.304], [7.207, 4.818, 19.814], [3.542, 5.582, 16.003], [5.446, 7.012, 23.074], [6.318, 3.556, 16.07], [6.078, 7.758, 14.667], [3.625, 4.297, 19.72], [7.192, 0.463, 23.435], [3.698, 5.716, 23.447], [3.634, 9.77, 19.855], [4.751, 0.968, 15.79], [2.822, 1.797, 18.517], [3.696, 9.596, 21.958], [2.018, 2.895, 14.59], [0.354, 1.775, 19.27], [7.196, 5.717, 23.452], [5.884, 5.944, 17.407], [8.946, 8.483, 21.684], [0.171, 9.771, 19.923], [9.118, 0.502, 19.323], [5.446, 3.232, 21.68], [0.203, 5.717, 23.455], [1.942, 1.758, 23.066], [1.877, 6.854, 17.347], [5.488, 10.148, 19.143], [5.283, 9.612, 15.299], [8.042, 6.294, 14.164], [0.197, 9.598, 21.96], [0.19, 0.463, 23.435], [8.948, 7.015, 23.08], [0.294, 3.337, 15.454], [7.195, 4.35, 21.977], [9.279, 9.61, 17.875], [3.693, 2.906, 23.496], [0.2, 8.161, 23.494], [0.32, 8.282, 17.484], [4.444, 3.75, 14.492], [8.745, 5.283, 17.392], [8.439, 4.544, 12.77], [5.483, 9.04, 17.453], [1.964, 2.499, 12.653], [2.392, 0.654, 15.817], [1.709, 9.666, 17.656], [7.215, 0.107, 15.517], [8.294, 1.374, 17.603], [10.488, 1.406, 15.829], [2.025, 7.083, 19.743], [10.213, 7.021, 14.347], [3.759, 7.409, 13.721], [0.898, 5.424, 15.212]]}, "structure_after_r2SCAN": {"cell_angstrom": [10.5, 10.5, 29.0], "elements": "Si O O Si O O O O O O O O O O Si O O O O Si O Si O Si O O O Si O O Si O Si Si O O O O O Si O O Si Si Si Si Si O O O O O O Si Si O O O Si Si Si Si O O O O O O Si Si O O O O O Hf O O Hf Hf O O O Hf Hf O Hf O Hf O O Hf O O O O O O O O O O Hf Hf O Hf O Hf Hf Hf O O Hf O O O O O O O O Hf O O O O O O Hf O O Hf O Hf Hf O Hf O Hf Hf Hf O O O Sn Na O Na O Sn Na O O O O Na Na Na O", "tags": "011000001100101101111111010100100110011011101011111001101100001100000110122221121212221222111222221221211121111121112211121121211222111122212122111111111111111", "positions_angstrom": [[5.218, 5.362, 8.264], [1.361, 6.016, 11.738], [8.194, 3.862, 9.597], [4.324, 3.213, 6.375], [1.137, 1.319, 6.191], [6.629, 0.207, 6.393], [0.399, 10.289, 8.345], [4.559, 6.758, 7.705], [2.69, 4.74, 9.852], [2.686, 0.683, 12.972], [2.836, 3.386, 5.733], [2.194, 7.564, 6.921], [0.946, 8.077, 10.05], [7.838, 1.337, 8.511], [1.742, 3.413, 9.578], [9.561, 6.108, 10.357], [4.456, 1.588, 6.504], [9.169, 9.212, 10.255], [6.317, 6.731, 12.123], [9.313, 1.518, 12.29], [5.566, 5.65, 9.812], [4.599, 9.614, 9.659], [4.124, 10.479, 10.893], [6.427, 2.483, 12.352], [0.028, 6.51, 5.773], [9.715, 10.459, 12.569], [10.154, 7.907, 7.926], [0.288, 6.968, 11.035], [5.563, 3.87, 5.499], [4.366, 4.037, 7.798], [2.813, 5.354, 11.354], [4.326, 9.26, 6.552], [7.028, 4.199, 6.201], [9.483, 4.802, 9.358], [10.151, 7.843, 12.248], [3.38, 8.829, 8.917], [7.637, 2.713, 6.409], [5.542, 8.357, 10.177], [5.108, 1.62, 12.748], [1.472, 2.885, 6.47], [3.828, 6.634, 11.428], [7.808, 8.689, 12.718], [7.078, 7.374, 13.418], [0.607, 7.782, 6.603], [2.017, 5.52, 16.301], [0.201, 0.11, 6.724], [9.145, 9.09, 11.916], [6.329, 3.938, 12.915], [10.446, 2.532, 12.872], [7.858, 1.81, 12.93], [4.754, 9.562, 13.275], [1.792, 2.91, 8.061], [9.182, 0.542, 6.412], [5.354, 6.883, 10.855], [7.917, 2.262, 9.833], [9.522, 5.233, 7.822], [6.576, 2.22, 10.719], [2.034, 2.27, 10.652], [10.381, 8.952, 9.158], [7.81, 1.194, 6.909], [5.103, 0.162, 6.945], [3.623, 8.076, 7.492], [0.238, 3.938, 9.813], [9.171, 1.686, 10.686], [5.194, 0.178, 8.553], [0.514, 9.245, 5.888], [6.644, 5.122, 7.496], [0.252, 3.848, 5.996], [9.777, 5.136, 6.235], [4.179, 0.313, 12.474], [3.111, 4.221, 12.436], [8.309, 4.967, 5.513], [0.202, 4.405, 19.709], [5.487, 8.451, 21.558], [5.488, 5.732, 21.374], [1.99, 6.986, 22.956], [1.99, 5.733, 21.374], [5.701, 1.414, 18.383], [7.6, 5.045, 15.776], [5.485, 1.731, 22.947], [7.384, 9.875, 19.735], [3.735, 0.438, 23.312], [4.24, 6.967, 18.97], [7.236, 9.569, 21.844], [0.238, 4.324, 21.862], [1.984, 3.206, 21.565], [4.375, 7.251, 17.002], [7.234, 2.878, 23.381], [8.984, 1.731, 22.95], [8.987, 3.209, 21.569], [1.545, 4.119, 17.145], [1.859, 3.31, 19.006], [3.7, 8.546, 15.621], [7.236, 8.133, 23.378], [1.98, 0.483, 21.361], [8.991, 5.737, 21.38], [8.984, 0.484, 21.361], [1.989, 8.453, 21.558], [10.185, 7.135, 18.839], [0.235, 2.878, 23.383], [5.485, 0.48, 21.36], [8.986, 3.895, 14.945], [3.737, 4.321, 21.854], [1.94, 0.218, 19.175], [10.143, 8.755, 15.569], [5.349, 5.351, 19.2], [3.739, 8.135, 23.376], [9.165, 0.024, 16.009], [6.448, 1.693, 16.598], [9.166, 5.521, 19.2], [7.25, 4.78, 19.698], [3.58, 5.582, 15.901], [5.488, 6.985, 22.957], [6.366, 3.538, 15.998], [6.109, 7.728, 14.643], [3.674, 4.256, 19.612], [7.234, 0.436, 23.317], [3.74, 5.69, 23.329], [3.673, 9.75, 19.737], [4.796, 0.974, 15.696], [2.844, 1.779, 18.375], [3.738, 9.569, 21.84], [2.056, 2.901, 14.549], [0.394, 1.75, 19.18], [7.238, 5.69, 23.334], [5.945, 5.923, 17.303], [8.988, 8.456, 21.566], [0.217, 9.734, 19.799], [9.168, 0.478, 19.221], [5.488, 3.205, 21.562], [0.245, 5.69, 23.337], [1.984, 1.731, 22.948], [1.91, 6.865, 17.24], [5.535, 10.144, 19.063], [5.333, 9.62, 15.235], [8.086, 6.287, 14.072], [0.239, 9.571, 21.842], [0.232, 0.436, 23.317], [8.99, 6.988, 22.962], [0.325, 3.345, 15.412], [7.237, 4.323, 21.859], [9.312, 9.594, 17.764], [3.735, 2.879, 23.378], [0.242, 8.134, 23.376], [0.35, 8.28, 17.381], [4.453, 3.728, 14.488], [8.79, 5.233, 17.287], [8.497, 4.5, 12.733], [5.542, 9.037, 17.369], [2.002, 2.501, 12.626], [2.421, 0.631, 15.714], [1.734, 9.663, 17.534], [7.257, 0.093, 15.426], [8.347, 1.358, 17.499], [10.536, 1.409, 15.747], [2.058, 7.062, 19.621], [10.233, 6.994, 14.298], [3.764, 7.422, 13.682], [0.938, 5.416, 15.124]]}, "run_times": ["melt and quench of 2 cells with the learned potential PET-MAD, 64 runs (159 atoms): 3,221 to 5,228 s each on 4 vCPUs (AMD EPYC, Intel Xeon).", "r²SCAN relaxation, 124 runs (159 atoms): 97 to 925 s each on 16 vCPUs (AMD EPYC, Intel Xeon).", "HSE06 single point, 4 runs (159 atoms): 355 to 766 s each on 16 vCPUs (AMD EPYC, Intel Xeon)."]}